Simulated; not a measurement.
{"formula": "Y2AuIn", "space_group": "Fm-3m", "property": "orbital make-up of the electronic states", "method": {"name": "r²SCAN, with Löwdin's projections of the states", "program": "our DFT code", "known_error": "In our tests on 61 crystals, our DFT code and VASP agreed within 0.05 eV on a centre and 1 point on a share nine times in ten, but another choice of orbitals often changes a share by 10 to 60% of itself, and typically moves a centre by 0.1 eV, or by 0.3 for an early metal's d and 0.7 for a metal's p."}, "notes": ["Our DFT code projects the states on free atoms' orbitals, made orthogonal by Löwdin's method, and our own script averages over energy, so counts and shares are approximate.", "A shell's centre is the mean energy of the middle 80% of its filled states, over all its element's atoms, and its marks are the means around their 10% and 90% points. Its count includes its share of the bonds, so a formally empty shell has one too.", "Energies are from the Fermi level, and states are counted down to −12 eV, or −17 for Y 4d, In 5s and In 5p. A shell may have gaps between its marks, so its centre is a mean and needn't be a level. Weight in a distant band can pull a mark far out, and the centre too.", "Densities of states are of both spins, and are converged to about 5%, except beside narrow peaks and in dips. Those at the Fermi level are averaged over about 0.1 eV, so beside a steep edge they take in its tail.", "The rest of the states lies in shells that aren't named, such as most elements' outer s, or in no orbital, as between the atoms. Most metals' empty p shells aren't projected on, so their neighbours' counts and shares take in part of that weight.", "The d shell of Y is wide enough to take in part of the neighbours' states, so its weight in the filled states and at the Fermi level can be too high.", "These states are calculated without spin–orbit coupling, which would split Au 5d and In 5p."], "caution": "The crystal's structure or ground state is in some doubt; see the notes after the results.", "structure": {"cell": {"a": 7.367}, "sites": [["Y", "8c", 0.25, 0.25, 0.25], ["Au", "4a", 0, 0, 0], ["In", "4b", 0.5, 0.5, 0.5]], "relaxed_in": "r²SCAN", "starting_structure": "a calculated one from the Alexandria database"}, "values": {"filled_shells": {"Y 4d": {"electrons_per_atom": 2.0, "centre_eV": -2.39, "lower_mark_eV": -5.5, "upper_mark_eV": -0.4}, "Au 5d": {"electrons_per_atom": 9.6, "centre_eV": -4.81, "lower_mark_eV": -5.1, "upper_mark_eV": -4.1}, "In 5s": {"electrons_per_atom": 1.2, "centre_eV": -5.88, "lower_mark_eV": -7.1, "upper_mark_eV": -3.3}, "In 5p": {"electrons_per_atom": 2.7, "centre_eV": -1.93, "lower_mark_eV": -5.0, "upper_mark_eV": -0.5}}, "states_at_the_fermi_level_per_eV_per_atom": 0.51, "mean_states_per_eV_per_atom_in_ranges_from_the_fermi_level": {"−1.5 to 0 eV": 0.58, "−0.3 to 0 eV": 0.4, "0 to 0.3 eV": 0.73, "0 to 1.5 eV": 0.9}, "shares_at_the_fermi_level_percent": {"Y 4d": 73, "In 5p": 9, "Au 5d": 4, "In 5s": 1, "the rest": 12}, "states_at_the_fermi_level_per_eV_per_atom_of_its_element": {"Y 4d": 0.74, "Au 5d": 0.088, "In 5s": 0.025, "In 5p": 0.19}}, "ground_state": {"method": "r²SCAN", "program": "our DFT code", "energy_above_hull_meV_per_atom": 70, "magnetic_order": "none"}, "notes_on_the_results": {"notes": ["Within 1.5 eV of the Fermi level the density of states, per eV and atom and averaged over about 0.1 eV, is highest (1.57) at +1.10 eV. It stays above half of that from +0.83 to +1.38 eV. Within 1.5 eV of the Fermi level it is lowest (0.18) at +0.65 eV.", "The remaining notes are on the crystal's structure and ground state.", "Another structure of this formula, one from Alexandria in space group P4/mmm, lies 42 meV per atom below the crystal."]}, "run_times": {"this_property": ["Our DFT code, r²SCAN single point with density of states (4 atoms, 8×8×8 k-mesh, 16×16×16 k-mesh for the density of states): 21 s on 4 vCPUs (Intel Xeon)."]}}